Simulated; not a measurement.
{"film": "amorphous In–Zn oxide (In:Zn = 1:1)", "defect": "one added F", "series": "Added F atoms in amorphous In–Zn oxide (In:Zn = 1:1), from site to site", "method": "Plane-wave PAW DFT in our DFT code, at the one k-point (¼, ¼, ¼) and at the film's own fixed lattice. r²SCAN found the structures, with the middle of a smooth cutoff at 330 eV in the searches and then at 540 eV. HSE06, DD-PBE0 and HISS are single points at those structures, at 510 eV. DD-PBE0 has 1/ε∞ = 0.248 of exact exchange, by the film's calculated ε∞, and HISS is a double range-separated hybrid. An even number of electrons was relaxed without spin, and then tested for a lower magnetic state in r²SCAN, but not in the hybrids. \"HSE06, relaxed\" is no single point, but has each structure converged again in HSE06. At each charge DFT relaxed starting structures about the site. Where a first round of those gave a form of the wanted sort, with an even number of electrons, a learned potential proposed more. The lowest form of that sort was taken, which needn't be the lowest in the cell. Where hops were searched, it then settled, step by step, into any lower minimum that it reaches with its charge kept, either over less than 0.2 eV or, if that minimum is no hop away, by a way no higher than its lowest hop. The film wasn't annealed about it. Only the ion F⁻ was searched, between the film's atoms or in the place of an O that it pushes out. The first starts lay within about 3.5 Å of the chosen O, and were followed wherever they relaxed to. A formation energy has the Fermi level at the same method's conduction edge, counts F from ½F₂ at rest, and has Kumagai and Oba's correction for a charge's images. The edges are from a 2×2×2 mesh through Γ. Electrons that spread over more than a quarter of the atoms are the band's, and give no value. Atoms' charges and spins, lengths and harmonic wavenumbers are r²SCAN's, the last with all but the defect's own atoms held. A free energy adds the ideal gases, those atoms' modes and an O₂'s spin states, less the chosen O's three modes for each O of the film that those atoms include or replace, and no other change in the film's vibrations or edges. To see whether the glass itself had relaxed, each of r²SCAN's forms was undone and relaxed, which can miss a gain. A form one hop away wasn't, and may include one. It's the end of a hop that was recorded, and others may end lower. In, Ga and Zn count as bonded to O, F or N within 2.65, 2.35 and 2.5 Å, and to Cl within 0.35 more. Two anions are bonded within 2.1 Å, or 2.3 with Cl. A metal's count of O leaves out an added O₂. Its bond to O is broken or made if it passes that length by 0.15 Å on both sides. Coordinates are in Å from the middle of the defect's anions, or from the O that has most of a lone hole, as are a form's distances to the chosen site and to other forms. The film's change leaves out any atom that is added or taken out, with its bonds.", "film's_making": "The film is modelled by 7 cubic, periodic and stoichiometric cells of 162 atoms, with no surface and no hydrogen of their own. A learned potential cooled each from a melt, at 10 K/ps from 1,900 to 700 K, at no pressure. 5 more of this film's cells were dropped for beginning to crystallise. r²SCAN relaxed the cells to zero pressure, though a cube keeps a shear stress of about 1 GPa, and aged them: it put a vacancy (neutral, and +2) or a proton at each O, or a hydride beside each metal atom, relaxed, undid that and relaxed again, and kept any form that was over 0.04 eV lower with no O–O or metal–metal bond. A wider search can still find lower ones. A sputtered or ALD film isn't made so, and its structure may differ.", "known_errors": "At 30 sites of ten such defects in three compositions, r²SCAN's search was repeated with up to twice the starts and other random shakes. Of their 55 forms, 51 kept their energy within 0.05 eV. The other four differed by 0.3 to 0.5 eV (20 to 35% of r²SCAN's mean gap), two each way, so a search can miss a lower form. In cells four times as large, relaxed again in r²SCAN at the lower cutoff and with no new search, 55 formation energies moved by 0.13 eV, and 39 levels by 0.12 (root mean squares; both about 9% of that gap). Those of charged added O, of two holes and of two trapped electrons moved by up to 0.5. At the same structures, 16 r²SCAN levels differed in VASP by 0.04 eV, and 47 formation energies by 0.08 (root mean squares; 3 and 6% of that gap).", "lab_check": "No energy or level of this defect in an amorphous film was compared with a measurement, so those and their trends with composition are unchecked. In crystals, the enthalpies of making ZnF₂ and GaF₃ from their metals' oxides and F₂, with O₂ given off, were compared with measured ones, at 298 K and with r²SCAN's harmonic modes. HSE06's were 2.5% off (0.05 eV for each F; a root mean square), within our bar of 0.2 eV, r²SCAN's and DD-PBE0's 3%, and HISS's 6%. HSE06's gap of amorphous InGaZnO₄ is 21% under measured ones, and DD-PBE0's and HISS's are 8 to 9% over.", "cell": {"atoms": "In36 Zn36 O90", "side_Å": 12.68, "film's_density_g/cm³": 6.32}, "site": "cell 3, site 123, an O that was chosen at random, apart from its cell's others", "cell's_gap_eV": {"r²SCAN": 0.83, "HSE06": 1.87, "DD-PBE0": 2.53, "HISS": 2.76, "HSE06, relaxed": 1.94}, "calculated_static_permittivity_in_the_correction": 14.6, "charges": [{"charge": "−1", "starting_structures": "45", "it_is": "a fluoride ion", "its_anions": [{"atom": "F", "its_metals_(and_how_many_O_each_has)": "Zn at 2.07 Å (4 O), In at 2.27 Å (5 O), Zn at 2.50 Å (4 O)", "Bader_charge_e": -0.81}], "from_the_chosen_site_Å": 2.93, "film's_change": {"furthest_move": "Zn by 0.44 Å", "bonds_broken": "1 Zn–O"}, "atoms_within_3.5_Å_xyz": "F 0.00 0.00 0.00; Zn -1.56 -1.35 0.20; In -0.62 1.22 1.81; Zn 1.82 0.14 -1.71; Zn -0.84 1.58 -1.77; O 0.05 -2.36 1.18; O -1.16 2.38 -0.01; O -2.12 -0.27 1.75; O 0.15 0.21 -2.75; Zn 0.90 -2.68 -0.57; O 1.94 1.97 -0.98; O -0.96 -2.49 -1.29; O 2.70 -0.61 1.14; O 1.27 2.19 1.79; Zn 2.82 1.26 0.69; In 1.50 -1.37 2.53; O 2.43 -1.78 -1.34; O 0.09 -0.11 3.43", "its_own_atoms'_wavenumbers_cm⁻¹": [314, 280, 193], "formation_energy_eV": {"r²SCAN": -2.88, "HSE06": -2.81, "DD-PBE0": -3.12, "HISS": -3.51, "HSE06, relaxed": -2.84}, "of_which_the_images'_correction_in_r²SCAN_eV": 0.09, "to_add_for_a_free_energy_eV": {"against": "1 bar of F₂", "100 °C": 0.32, "250 °C": 0.44}}], "note_on_the_runs": "A run of rough relaxations has up to four, with the time of all and the steps of the longest.", "run_times": ["rough r²SCAN relaxations of a search, in our DFT code, 13 runs (162 to 163 atoms): 66 to 932 s each on 4 vCPUs (AMD EPYC, Intel Xeon).", "relaxations with a learned potential, and not DFT (163 atoms): 5 s on one shared H100.", "r²SCAN relaxation and single point, in our DFT code, 2 runs (162 to 163 atoms): 272 to 275 s each on 8 vCPUs (AMD EPYC, AMD EPYC 9755).", "single points in HSE06, DD-PBE0, HISS, with the search for lower states, in our DFT code (163 atoms): 49 s on one H100.", "HSE06 relaxation and single point, in our DFT code (163 atoms): 20 s on one H100.", "r²SCAN force constants by finite differences, in our DFT code, 2 runs (162 to 163 atoms): 284 to 324 s each on 8 vCPUs (AMD EPYC, AMD EPYC 9755).", "the molecule F₂ in each method, with its modes, in our DFT code (2 atoms): 193 s on 8 vCPUs (Intel Xeon).", "rough r²SCAN relaxations of a search, in our DFT code (162 atoms): 57 s on 8 vCPUs (AMD EPYC).", "single points in HSE06, DD-PBE0, HISS, with the search for lower states, in our DFT code (162 atoms): 51 s on one H200.", "HSE06 relaxation and single point, in our DFT code (162 atoms): 19 s on one H200.", "single points in r²SCAN, HSE06, DD-PBE0, HISS, with the search for lower states, in our DFT code (162 atoms): 109 s on one H200.", "single points in HSE06, with the search for lower states, in our DFT code (162 atoms): 41 s on one H200."]}